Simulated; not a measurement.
{"material": "Nb₃Sb on Si(111)", "family": "metallic compounds on silicon and germanium", "design": {"semiconductor": "Si", "face": "(111)", "contact": "Nb3Sb"}, "name": "Nb₃Sb on Si(111)", "semiconductor": "Si", "semiconductor_face": "(111)", "contact": "Nb3Sb", "contact_structure": "relaxed from COD 1538942", "contact_space_group": "Pm-3n", "spin": "none, so any magnetic order is left out", "terminating_element": null, "segregated_element": null, "method": "Periodic cells of alternating semiconductor and contact, each with two interfaces and its own orientation of the contact, which takes the strain. The learned potential PET-MAD chose each cell's endings and arrangement. Our DFT code then relaxed all but the semiconductor's middle in r²SCAN (PAW, 480 eV). A barrier joins r²SCAN's Fermi level to the bulk's HSE06 band edges through the electrostatic potential in that middle, with spin–orbit coupling in the valence edge. It and the interface energy are means of the cell's two interfaces. The interface energy is against the bulk semiconductor and the strained contact, whose strain energy is the learned potential's, at the chemical potentials given, which are in the middle of any range that is left free, and against the pure element for any added atoms. That with no reservoir has each cell at the potentials that favour it least, of those that the two crystals allow. A relaxation has settled once its forces are under 0.12 eV/Å and the next step promises under 0.03 eV, or once they are under 0.35 eV/Å and two steps have gained under 0.03 eV.", "check_against_measurements": {"summary": "This method failed its comparison with measurements on such contacts. Against published barriers of 12 compound contacts on Si and Ge, half of them sputtered nitrides and most with one reading, it was 0.30 eV off (root mean square). The difference between two contacts was 0.36 eV off, which is worse than the 0.26 eV of predicting none, and had the right sign in only 7 of 18 pairs that differ by 0.2 eV or more. Three of the nitrides, including the worst miss, had an amorphous layer at the interface, which the calculation lacks, but it fails without them too. SiGe and interface energies are unchecked. So these values are this method's, and aren't known to be a real contact's.", "properties": {}}, "notes": ["every interface is clean and at 0 K; the search lets the outer 3 to 4 Å of each crystal mix, which for a reactive metal can take up most or all of the contact, as that may be only 11 Å thick", "the search is short and can miss the lowest arrangement, and the barriers have no image lowering or band bending", "the k-mesh is shifted to leave out the zone's centre, so states at a band's very edge aren't sampled; a negative barrier means that the Fermi level lies in the band, and its size is rough", "VASP supplied the band edges' small steps from the k-mesh to the true extrema, and the spin–orbit shift"], "caution": "Some of these results are doubtful; see the notes after them.", "electron_barrier_eV": 0.33, "hole_barrier_eV": 0.79, "hse06_band_gap_eV": 1.12, "interface_energy_J_per_m2": 0.5, "interface_energy_with_no_reservoir_J_per_m2": 0.75, "values_are": "means over the cells", "cells_without_a_result": 0, "barrier_standard_error_eV": 0.1, "barrier_standard_error_is": "from the 0.14 eV by which such a contact's cells usually scatter", "chemical_potentials_against_the_elements_eV": {"Si": 0.0, "Nb": -0.24, "Sb": -0.73}, "cells": [{"contact_face": "(111)", "contact_strains_percent": [3.0, 3.0], "area_angstrom2": 51.3, "formula": "Nb34Sb9Si62", "electron_barrier_eV": 0.29, "hole_barrier_eV": 0.83, "interface_energy_J_per_m2": 0.4, "rough_electron_barriers_at_the_semiconductors_upper_and_lower_faces_from_the_field_in_its_middle_eV": [0.12, 0.46], "depth_of_the_deepest_atom_whose_bonding_differs_from_the_bulks_angstrom": 4.0, "k_mesh": [4, 4, 1], "largest_force_eV_per_angstrom": 0.087, "relaxation_settled": true, "thickest_mixed_layer_angstrom": 2.5, "contact_atoms": 43, "contact_atoms_over_3.6_angstrom_from_the_semiconductors": 25, "structure_from_the_learned_potential": {"lattice_angstrom": [[7.693, 0.0, 0.0], [-3.846, 6.662, 0.0], [0.651, -1.097, 38.868]], "species": ["Nb", "Nb", "Nb", "Sb", "Nb", "Nb", "Nb", "Sb", "Nb", "Nb", "Nb", "Si", "Si", "Si", "Si", "Si", "Nb", "Si", "Si", "Nb", "Si", "Si", "Si", "Si", "Si", "Si", "Si", "Si", "Si", "Si", "Si", "Si", "Si", "Si", "Si", "Si", "Si", "Si", "Si", "Si", "Si", "Si", "Si", "Si", "Si", "Si", "Si", "Si", "Si", "Si", "Si", "Si", "Si", "Si", "Si", "Si", "Si", "Si", "Si", "Si", "Si", "Si", "Si", "Si", "Si", "Si", "Si", "Si", "Nb", "Nb", "Si", "Si", "Si", "Si", "Si", "Si", "Nb", "Si", "Nb", "Nb", "Sb", "Nb", "Nb", "Nb", "Sb", "Nb", "Nb", "Nb", "Sb", "Nb", "Nb", "Nb", "Sb", "Nb", "Nb", "Nb", "Sb", "Nb", "Nb", "Nb", "Sb", "Nb", "Nb", "Nb", "Sb"], "cartesian_positions_angstrom": [[6.647, 1.309, -15.641], [-0.196, 6.294, -15.632], [2.802, 4.562, -15.621], [-2.042, 4.028, -14.868], [0.914, 0.147, -14.187], [0.799, 3.464, -14.169], [3.703, 1.912, -14.104], [1.75, 6.245, -13.551], [-1.022, 2.136, -12.576], [-1.074, 5.603, -12.527], [3.748, 4.262, -12.498], [1.782, 1.875, -12.32], [0.356, -0.022, -11.601], [0.577, 4.016, -11.487], [4.363, 1.995, -11.437], [-1.843, 3.838, -10.686], [1.736, 6.454, -10.694], [2.886, 0.418, -10.369], [2.509, 3.99, -10.228], [0.722, 1.844, -9.926], [3.641, 6.54, -8.463], [-1.806, 3.366, -8.347], [0.125, 6.544, -8.271], [2.078, 3.254, -8.039], [1.954, 0.947, -7.532], [5.78, 1.137, -7.482], [3.994, 4.452, -7.436], [0.108, 4.38, -7.424], [1.923, 1.11, -5.104], [0.0, 4.442, -5.104], [5.77, 1.11, -5.104], [3.846, 4.442, -5.104], [3.846, 2.221, -4.318], [1.923, 5.552, -4.318], [0.0, 2.221, -4.318], [-1.923, 5.552, -4.318], [3.846, 2.221, -1.963], [1.923, 5.552, -1.963], [0.0, 2.221, -1.963], [-1.923, 5.552, -1.963], [-1.923, 3.331, -1.178], [-3.846, 6.662, -1.178], [1.923, 3.331, -1.178], [0.0, 6.662, -1.178], [-1.923, 3.331, 1.178], [-3.846, 6.662, 1.178], [1.923, 3.331, 1.178], [0.0, 6.662, 1.178], [0.0, 4.442, 1.963], [1.923, 1.11, 1.963], [3.846, 4.442, 1.963], [5.77, 1.11, 1.963], [0.0, 4.442, 4.318], [1.923, 1.11, 4.318], [3.846, 4.442, 4.318], [5.77, 1.11, 4.318], [1.923, 5.552, 5.104], [3.846, 2.221, 5.104], [-1.923, 5.552, 5.104], [0.0, 2.221, 5.104], [1.965, 5.54, 7.424], [-0.032, 2.27, 7.442], [-1.925, 5.52, 7.46], [3.844, 2.231, 7.485], [1.891, 3.298, 8.273], [0.017, 0.072, 8.284], [3.87, 0.014, 8.286], [5.759, 3.281, 8.39], [2.161, 5.681, 10.017], [-2.252, 5.472, 10.055], [1.652, 3.104, 10.574], [3.656, 0.455, 10.587], [-1.466, 3.019, 10.792], [3.842, 3.503, 11.365], [0.077, 4.925, 11.53], [0.109, 0.272, 11.647], [5.244, 1.304, 12.482], [2.412, 5.263, 12.55], [0.338, 2.621, 12.747], [-2.228, 4.836, 12.852], [2.525, 0.804, 13.702], [3.444, 3.527, 14.189], [0.484, 5.073, 14.262], [7.242, 0.218, 14.309], [-1.446, 2.924, 15.049], [1.45, 2.446, 15.781], [4.43, 0.702, 15.796], [-2.391, 5.698, 15.802], [2.45, 5.155, 16.514], [-0.421, 1.256, 17.276], [4.338, 2.959, 17.261], [-0.416, 4.642, 17.261], [2.457, 0.74, 18.015], [5.325, 0.196, 18.759], [4.397, 5.176, 18.763], [1.476, 3.491, 18.764], [-1.398, 2.953, 19.505], [-0.416, 5.701, 20.248], [0.492, 0.735, 20.249], [3.431, 2.428, 20.248], [2.448, 5.172, 21.016], [-2.364, 4.639, 21.747], [0.552, 2.954, 21.755], [5.326, 1.27, 21.759], [2.463, 0.746, 22.455]]}, "structure_relaxed_in_r2scan": {"lattice_angstrom": [[7.693, 0.0, 0.0], [-3.846, 6.662, 0.0], [0.627, -1.099, 38.829]], "species": ["Nb", "Nb", "Nb", "Sb", "Nb", "Nb", "Nb", "Sb", "Nb", "Nb", "Nb", "Si", "Si", "Si", "Si", "Si", "Nb", "Si", "Si", "Nb", "Si", "Si", "Si", "Si", "Si", "Si", "Si", "Si", "Si", "Si", "Si", "Si", "Si", "Si", "Si", "Si", "Si", "Si", "Si", "Si", "Si", "Si", "Si", "Si", "Si", "Si", "Si", "Si", "Si", "Si", "Si", "Si", "Si", "Si", "Si", "Si", "Si", "Si", "Si", "Si", "Si", "Si", "Si", "Si", "Si", "Si", "Si", "Si", "Nb", "Nb", "Si", "Si", "Si", "Si", "Si", "Si", "Nb", "Si", "Nb", "Nb", "Sb", "Nb", "Nb", "Nb", "Sb", "Nb", "Nb", "Nb", "Sb", "Nb", "Nb", "Nb", "Sb", "Nb", "Nb", "Nb", "Sb", "Nb", "Nb", "Nb", "Sb", "Nb", "Nb", "Nb", "Sb"], "cartesian_positions_angstrom": [[6.685, 1.312, -15.624], [-0.168, 6.295, -15.607], [2.858, 4.532, -15.619], [-2.01, 4.026, -14.896], [0.953, 0.155, -14.203], [0.832, 3.45, -14.19], [3.741, 1.89, -14.119], [1.821, 6.2, -13.575], [-0.971, 2.102, -12.601], [-1.009, 5.614, -12.566], [3.808, 4.214, -12.46], [1.842, 1.897, -12.315], [0.422, -0.037, -11.617], [0.541, 3.998, -11.475], [4.415, 1.915, -11.495], [-1.854, 3.797, -10.735], [1.735, 6.359, -10.763], [2.877, 0.388, -10.381], [2.487, 3.929, -10.265], [0.767, 1.792, -9.945], [3.587, 6.522, -8.52], [-1.818, 3.394, -8.354], [0.151, 6.577, -8.258], [2.071, 3.211, -8.04], [1.948, 0.908, -7.548], [5.81, 1.163, -7.464], [3.964, 4.459, -7.442], [0.116, 4.395, -7.431], [1.923, 1.11, -5.104], [0.0, 4.442, -5.104], [5.77, 1.11, -5.104], [3.846, 4.442, -5.104], [3.846, 2.221, -4.318], [1.923, 5.552, -4.318], [0.0, 2.221, -4.318], [-1.923, 5.552, -4.318], [3.846, 2.221, -1.963], [1.923, 5.552, -1.963], [0.0, 2.221, -1.963], [-1.923, 5.552, -1.963], [-1.923, 3.331, -1.178], [-3.846, 6.662, -1.178], [1.923, 3.331, -1.178], [0.0, 6.662, -1.178], [-1.923, 3.331, 1.178], [-3.846, 6.662, 1.178], [1.923, 3.331, 1.178], [0.0, 6.662, 1.178], [0.0, 4.442, 1.963], [1.923, 1.11, 1.963], [3.846, 4.442, 1.963], [5.77, 1.11, 1.963], [0.0, 4.442, 4.318], [1.923, 1.11, 4.318], [3.846, 4.442, 4.318], [5.77, 1.11, 4.318], [1.923, 5.552, 5.104], [3.846, 2.221, 5.104], [-1.923, 5.552, 5.104], [0.0, 2.221, 5.104], [1.952, 5.562, 7.411], [-0.028, 2.274, 7.453], [-1.925, 5.556, 7.462], [3.873, 2.245, 7.497], [1.908, 3.307, 8.261], [0.001, 0.057, 8.23], [3.872, 0.033, 8.327], [5.781, 3.324, 8.433], [2.145, 5.674, 10.042], [-2.268, 5.601, 10.106], [1.617, 3.114, 10.554], [3.66, 0.523, 10.646], [-1.499, 3.088, 10.834], [3.75, 3.489, 11.444], [0.079, 4.951, 11.542], [0.02, 0.324, 11.664], [5.215, 1.376, 12.544], [2.384, 5.291, 12.585], [0.366, 2.666, 12.762], [-2.231, 4.87, 12.843], [2.508, 0.811, 13.715], [3.437, 3.533, 14.214], [0.45, 5.093, 14.259], [7.238, 0.239, 14.326], [-1.45, 2.944, 15.075], [1.436, 2.471, 15.791], [4.434, 0.721, 15.788], [-2.407, 5.709, 15.813], [2.437, 5.172, 16.527], [-0.406, 1.263, 17.27], [4.324, 2.981, 17.262], [-0.409, 4.658, 17.268], [2.457, 0.745, 18.01], [5.319, 0.208, 18.757], [4.417, 5.17, 18.74], [1.472, 3.484, 18.743], [-1.4, 2.946, 19.482], [-0.399, 5.683, 20.212], [0.481, 0.743, 20.23], [3.444, 2.428, 20.227], [2.456, 5.164, 20.982], [-2.363, 4.632, 21.705], [0.566, 2.941, 21.702], [5.327, 1.252, 21.706], [2.468, 0.729, 22.396]]}}, {"contact_face": "(111)", "contact_strains_percent": [3.0, 3.0], "area_angstrom2": 51.3, "formula": "Nb27Sb7Si60", "electron_barrier_eV": 0.37, "hole_barrier_eV": 0.75, "interface_energy_J_per_m2": 0.6, "rough_electron_barriers_at_the_semiconductors_upper_and_lower_faces_from_the_field_in_its_middle_eV": [0.31, 0.42], "depth_of_the_deepest_atom_whose_bonding_differs_from_the_bulks_angstrom": 3.9, "k_mesh": [4, 4, 1], "largest_force_eV_per_angstrom": 0.197, "relaxation_settled": true, "thickest_mixed_layer_angstrom": 2.6, "contact_atoms": 34, "contact_atoms_over_3.6_angstrom_from_the_semiconductors": 17, "structure_from_the_learned_potential": {"lattice_angstrom": [[7.693, 0.0, 0.0], [-3.846, 6.662, 0.0], [1.463, 1.39, 35.142]], "species": ["Nb", "Nb", "Nb", "Sb", "Nb", "Nb", "Nb", "Sb", "Nb", "Nb", "Nb", "Si", "Si", "Si", "Si", "Si", "Nb", "Si", "Si", "Si", "Si", "Si", "Si", "Si", "Si", "Si", "Si", "Si", "Si", "Si", "Si", "Si", "Si", "Si", "Si", "Si", "Si", "Si", "Si", "Si", "Si", "Si", "Si", "Si", "Si", "Si", "Si", "Si", "Si", "Si", "Si", "Si", "Si", "Si", "Si", "Si", "Si", "Si", "Si", "Si", "Si", "Si", "Si", "Si", "Si", "Nb", "Nb", "Si", "Si", "Si", "Si", "Si", "Si", "Nb", "Nb", "Si", "Nb", "Sb", "Nb", "Nb", "Nb", "Sb", "Nb", "Nb", "Nb", "Sb", "Nb", "Nb", "Nb", "Sb", "Nb", "Nb", "Nb", "Sb"], "cartesian_positions_angstrom": [[-1.009, 2.709, -14.895], [1.997, 4.435, -14.894], [-1.002, 6.173, -14.894], [-0.005, -0.001, -14.05], [4.727, 3.892, -13.433], [1.947, 2.15, -13.433], [4.844, 0.615, -13.43], [-0.002, 4.437, -12.87], [-1.732, 6.597, -11.788], [2.736, 4.861, -11.78], [-1.009, 1.858, -11.785], [3.838, 2.22, -11.55], [5.21, 4.158, -10.758], [4.84, 0.068, -10.752], [1.47, 2.418, -10.748], [0.006, 0.001, -10.28], [0.0, 4.441, -10.047], [-1.947, 3.378, -8.375], [1.9, 3.283, -8.375], [0.061, 6.668, -8.369], [3.852, 6.662, -8.015], [3.815, 4.404, -7.464], [5.762, 1.162, -7.462], [1.977, 1.1, -7.462], [0.005, 4.444, -7.444], [1.923, 1.11, -5.104], [0.0, 4.442, -5.104], [5.77, 1.11, -5.104], [3.846, 4.442, -5.104], [3.846, 2.221, -4.318], [1.923, 5.552, -4.318], [0.0, 2.221, -4.318], [-1.923, 5.552, -4.318], [3.846, 2.221, -1.963], [1.923, 5.552, -1.963], [0.0, 2.221, -1.963], [-1.923, 5.552, -1.963], [-1.923, 3.331, -1.178], [-3.846, 6.662, -1.178], [1.923, 3.331, -1.178], [0.0, 6.662, -1.178], [-1.923, 3.331, 1.178], [-3.846, 6.662, 1.178], [1.923, 3.331, 1.178], [0.0, 6.662, 1.178], [0.0, 4.442, 1.963], [1.923, 1.11, 1.963], [3.846, 4.442, 1.963], [5.77, 1.11, 1.963], [0.0, 4.442, 4.318], [1.923, 1.11, 4.318], [3.846, 4.442, 4.318], [5.77, 1.11, 4.318], [1.923, 5.552, 5.104], [3.846, 2.221, 5.104], [-1.923, 5.552, 5.104], [0.0, 2.221, 5.104], [-1.905, 5.415, 7.431], [1.966, 5.58, 7.427], [3.778, 2.2, 7.467], [-0.032, 2.27, 7.539], [-0.03, 6.592, 8.18], [0.131, -0.008, 8.152], [1.945, 3.395, 8.335], [5.651, 3.251, 8.413], [6.08, 0.737, 9.958], [1.23, 1.434, 10.187], [2.235, 4.728, 10.379], [0.008, 5.942, 10.428], [5.308, 3.373, 10.801], [3.844, 1.344, 11.566], [0.523, 3.517, 11.659], [3.831, 6.284, 11.684], [-1.444, 5.298, 12.447], [3.23, 3.714, 12.533], [1.477, 1.389, 12.648], [6.333, 1.786, 12.67], [1.417, 5.828, 13.728], [3.437, 1.432, 14.282], [-3.353, 6.348, 14.321], [0.451, 3.079, 14.323], [5.302, 3.622, 14.959], [6.3, 0.886, 15.804], [-0.532, 5.834, 15.787], [2.454, 4.129, 15.786], [1.469, 1.395, 16.533], [-0.439, 3.606, 17.25], [4.327, 1.926, 17.249], [4.336, 5.3, 17.253], [1.455, 5.83, 18.026], [2.428, 3.064, 18.777], [-0.475, 1.392, 18.779], [-1.426, 6.374, 18.777], [5.305, 3.606, 19.454]]}, "structure_relaxed_in_r2scan": {"lattice_angstrom": [[7.693, 0.0, 0.0], [-3.846, 6.662, 0.0], [1.539, 1.492, 35.118]], "species": ["Nb", "Nb", "Nb", "Sb", "Nb", "Nb", "Nb", "Sb", "Nb", "Nb", "Nb", "Si", "Si", "Si", "Si", "Si", "Nb", "Si", "Si", "Si", "Si", "Si", "Si", "Si", "Si", "Si", "Si", "Si", "Si", "Si", "Si", "Si", "Si", "Si", "Si", "Si", "Si", "Si", "Si", "Si", "Si", "Si", "Si", "Si", "Si", "Si", "Si", "Si", "Si", "Si", "Si", "Si", "Si", "Si", "Si", "Si", "Si", "Si", "Si", "Si", "Si", "Si", "Si", "Si", "Si", "Nb", "Nb", "Si", "Si", "Si", "Si", "Si", "Si", "Nb", "Nb", "Si", "Nb", "Sb", "Nb", "Nb", "Nb", "Sb", "Nb", "Nb", "Nb", "Sb", "Nb", "Nb", "Nb", "Sb", "Nb", "Nb", "Nb", "Sb"], "cartesian_positions_angstrom": [[-1.054, 2.686, -14.898], [1.995, 4.408, -14.894], [-1.054, 6.178, -14.896], [-0.032, -0.022, -14.079], [4.697, 3.858, -13.414], [1.954, 2.126, -13.417], [4.819, 0.62, -13.431], [-0.017, 4.432, -12.924], [-1.701, 6.587, -11.747], [2.661, 4.774, -11.702], [-1.071, 1.866, -11.792], [3.828, 2.196, -11.536], [5.177, 4.111, -10.741], [4.855, 0.11, -10.731], [1.434, 2.299, -10.733], [-0.014, 0.015, -10.298], [0.039, 4.418, -10.147], [-1.93, 3.381, -8.355], [1.907, 3.325, -8.398], [0.048, 6.634, -8.368], [3.853, 6.675, -8.029], [3.824, 4.416, -7.47], [5.748, 1.152, -7.472], [1.979, 1.123, -7.481], [0.013, 4.437, -7.436], [1.923, 1.11, -5.104], [0.0, 4.442, -5.104], [5.77, 1.11, -5.104], [3.846, 4.442, -5.104], [3.846, 2.221, -4.318], [1.923, 5.552, -4.318], [0.0, 2.221, -4.318], [-1.923, 5.552, -4.318], [3.846, 2.221, -1.963], [1.923, 5.552, -1.963], [0.0, 2.221, -1.963], [-1.923, 5.552, -1.963], [-1.923, 3.331, -1.178], [-3.846, 6.662, -1.178], [1.923, 3.331, -1.178], [0.0, 6.662, -1.178], [-1.923, 3.331, 1.178], [-3.846, 6.662, 1.178], [1.923, 3.331, 1.178], [0.0, 6.662, 1.178], [0.0, 4.442, 1.963], [1.923, 1.11, 1.963], [3.846, 4.442, 1.963], [5.77, 1.11, 1.963], [0.0, 4.442, 4.318], [1.923, 1.11, 4.318], [3.846, 4.442, 4.318], [5.77, 1.11, 4.318], [1.923, 5.552, 5.104], [3.846, 2.221, 5.104], [-1.923, 5.552, 5.104], [0.0, 2.221, 5.104], [-1.917, 5.452, 7.448], [1.96, 5.558, 7.405], [3.782, 2.197, 7.501], [-0.026, 2.262, 7.559], [-0.013, 6.582, 8.222], [0.069, -0.017, 8.175], [1.948, 3.422, 8.401], [5.649, 3.29, 8.441], [6.247, 0.837, 10.086], [1.396, 1.404, 10.191], [2.369, 4.815, 10.433], [0.13, 6.031, 10.534], [5.36, 3.475, 10.846], [3.894, 1.499, 11.564], [0.597, 3.51, 11.604], [3.956, 6.332, 11.732], [-1.331, 5.196, 12.535], [3.329, 3.818, 12.635], [1.571, 1.45, 12.661], [6.337, 1.813, 12.714], [1.475, 5.884, 13.727], [3.527, 1.485, 14.296], [-3.273, 6.411, 14.354], [0.518, 3.153, 14.302], [5.375, 3.682, 14.998], [6.375, 0.959, 15.793], [-0.479, 5.905, 15.786], [2.538, 4.19, 15.79], [1.528, 1.472, 16.535], [-0.366, 3.664, 17.249], [4.38, 1.996, 17.254], [4.374, 5.382, 17.253], [1.516, 5.908, 18.014], [2.495, 3.158, 18.758], [-0.435, 1.48, 18.764], [-1.353, 6.45, 18.753], [5.36, 3.694, 19.424]]}}], "notes_on_the_results": {"notes": ["in all of its cells the two crystals have mixed, so the interface isn't abrupt: the barrier there is that of the mixed layer found, and not of the contact's own crystal and face, and the interface energy includes the heat of that reaction, as far as this thin cell and short search let it go", "the search could add or remove atoms at the chemical potentials given, as if from a reservoir, and the interface energy includes what that gained; had the two crystals been their only source, with pure elements left over, the same cells would give 0.75 J/m², or less if those elements reacted in turn"]}, "run_times": ["structure search with the learned potential PET-MAD, 2 runs (94 to 105 atoms): 383 to 671 s each on 16 vCPUs (AMD EPYC, Intel Xeon).", "r²SCAN relaxation in our DFT code, 2 runs (94 to 105 atoms): 74 to 89 s each on 16 vCPUs (AMD EPYC).", "r²SCAN single point in our DFT code (105 atoms): 237 s on 16 vCPUs (AMD EPYC).", "r²SCAN single point in our DFT code (94 atoms): 53 s on 16 vCPUs (AMD EPYC)."]}